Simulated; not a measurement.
{"formula": "ThZr2F12", "space_group": "C2/m", "property": "Bader charges", "method": {"name": "r²SCAN, with Bader's analysis of the density", "program": "our DFT code", "known_error": "In our tests on over 100 crystals, our DFT code's and VASP's mean charges of an element differed by 0.01 e in the median, and by about 0.3 e at most, in perchlorates, where our DFT code's match a calculation with all the electrons."}, "notes": ["A Bader charge is not an oxidation state: in a salt it's usually smaller, and in an alloy it also counts how the atoms share the space.", "Our own script averages the atoms' charges, and gives any maximum of the density on a bond between two like atoms of a non-metal or metalloid to those atoms.", "The values leave out spin–orbit coupling.", "The remaining notes are on the crystal's structure and ground state.", "The gap of a halide in r²SCAN is typically 25 to 35% too narrow, by our tests."], "values": {"mean_charges_e": {"Th": 3.12, "Zr": 2.93, "F": -0.75}, "mean_basin_volumes_Å3": {"Th": 16.0, "Zr": 9.5, "F": 13.9}}, "structure": {"cell": {"a": 12.583, "b": 10.548, "c": 7.878, "beta": 127.99}, "sites": [["Th", "4g", 0, 0.2216, 0], ["Zr", "4i", 0.189, 0, 0.5706], ["Zr", "4i", 0.3514, 0, 0.2266], ["F", "2a", 0, 0, 0], ["F", "2c", 0, 0, 0.5], ["F", "4h", 0, 0.3882, 0.5], ["F", "4i", 0.2226, 0, 0.8606], ["F", "4i", 0.2881, 0, 0.4286], ["F", "8j", 0.0668, 0.3734, 0.8659], ["F", "8j", 0.08, 0.139, 0.3365], ["F", "8j", 0.1834, 0.3515, 0.2802], ["F", "8j", 0.212, 0.1441, 0.1123]], "relaxed_in": "r²SCAN", "starting_structure": "a measured one from the Crystallography Open Database"}, "ground_state": {"method": "r²SCAN", "program": "our DFT code", "energy_above_hull_meV_per_atom": 1, "magnetic_order": "none"}, "notes_on_the_results": {"notes": ["The basins leave out 2% of the cell, where the density is under 0.001 electrons per bohr³."]}, "run_times": {"this_property": ["Our DFT code, r²SCAN single point with Bader charges (30 atoms, 100 k-points): 16 s on 16 vCPUs (AMD EPYC)."]}}